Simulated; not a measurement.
{"formula": "Rh2AuSn2", "space_group": "P4/mbm", "property": "Mössbauer parameters", "of": {"nucleus": "119Sn"}, "method": {"name": "r²SCAN", "program": "dft", "known_error": "In our tests its isomer shifts missed 27 measured ones by 0.12 mm/s on average, and its splittings were typically a quarter off, and too large for tin(II)."}, "notes": ["The parameters are for atoms at rest. Velocities are for the γ ray of 23.87 keV. The splitting has the sign of eQVzz, for the excited level's tabulated quadrupole moment Q of −132 mb (Stone, IAEA, INDC(NDS)-0833, 2021).", "The isomer shift is against CaSnO₃ or SnO₂, from the density at the nucleus by a straight line that is fitted to the measured shifts of 27 sites. How well it ranks similar crystals hasn't been tested.", "Spin–orbit coupling is left out, which can move the gradients at and beside Au and Sn. In our tests it moved some heavy elements' by next to nothing, and Bi's in Bi₂Se₃ by over half."], "values": {"sites": {"Sn": {"isomer_shift_mm_per_s": 1.53, "quadrupole_splitting_mm_per_s": 1.33, "Vzz_1e21_V_per_m2": -15.3, "asymmetry": 0.56, "Vzz_axis": "at right angles to c"}}}, "structure": {"cell": {"a": 7.469, "c": 3.153}, "sites": [["Rh", "4g", 0.1414, 0.6414, 0], ["Au", "2a", 0, 0, 0], ["Sn", "4h", 0.3426, 0.8426, 0.5]], "relaxed_in": "r²SCAN", "starting_structure": "a calculated one from the Alexandria database"}, "ground_state": {"method": "r²SCAN", "program": "dft", "energy_above_hull_meV_per_atom": 61, "magnetic_order": "none"}, "notes_on_the_results": {"notes": ["By Löwdin's projections, Sn's valence shell holds 1.32 s and 2.68 p electrons, of which the p orbital along the axis of Vzz holds 0.95 electrons, and the two across it 0.86 each on average. These counts move charge from anions to cations, so they compare only between sites with like neighbours, and to about 0.03 electron. In our tests an imbalance of under 0.2 electron followed the gradient poorly. In a few test crystals an s electron was worth about +3.6 mm/s of shift, and a p electron −0.4."]}, "run_times": {"this_property": ["r²SCAN single point with electric field gradients (10 atoms, 2,176 k-points): 21 s on 16 vCPUs (AMD EPYC).", "r²SCAN single point with electric field gradients (10 atoms, 1,078 k-points): 33 s on 4 vCPUs (AMD EPYC).", "r²SCAN single point (10 atoms, 500 k-points): 32 s on 4 vCPUs (AMD EPYC).", "Together these used 9.9 vCPU-minutes."]}}